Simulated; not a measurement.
{"material": "Hf(0001) on C-ended Ti₃AlC(111) (antiperovskite structure)", "family": "metal films on conducting carbides and nitrides", "design": {"metal": "Hf(0001)", "substrate": "Ti3AlC(111):C"}, "interface": "Hf(0001) on C-ended Ti₃AlC(111) (antiperovskite structure)", "metal_structure": "hcp", "model": "A clean film on a clean face, at 0 K. It is strained to a common cell with at least six of its atoms to a layer, and never to a smaller one or a multiple of that, even where the two lattices match, so it usually meets the face at many different sites. The work of adhesion is the work to part them, or twice the metal's surface energy if that is less. The contact angle follows from it by the Young–Dupré equation.", "method": "r²SCAN+rVV10 with PAW at 450 eV, in the DFT code. The learned potential PET-MAD searched for the face's reconstruction and the film's placing, and DFT relaxed the lowest that it found, with the ceramic's lower half held and the film's outer layers rigid. There is no dipole correction. Each material's crystal and surface energy, and an insulator's band edges, were calculated once beforehand, and aren't among this design's timed runs.", "check_against_measurements": {"summary": "The work of adhesion was compared with published wetting, mostly read at second hand (Samsonov 1980, Xiao 1996, Nicholas 1998, Frage 2002, and others). Nearly all is of liquid drops, whose works were divided by 0.78, the median ratio of the liquids' measured tensions to the calculated surface energies. Only six pairs on these crystals were scored, too few for a verdict. Changes between Ag, Cu, Co and Ni on TiN were 0.89 J/m² off, against 1.68 for predicting none. The one change of substrate was 2.7 J/m² off, against a single doubtful angle for Co on ZrN, so the least change is supported only for a change of metal. On TiN and TiC, Ag, Cu, Co and Sn came out 0.5 to 1.2 J/m² too high. Pairs that reacted in the laboratory or were disputed were left out, though some are allowed here, such as Co on TiC. The angle was not scored, and the height is unchecked. Those six are all on the rock salt structure. Two that were found later, Cu on Mo₂C and Ag on Ti₂SnC, were missed by 0.1 and 0.2 J/m². The second was calculated to wet fully, so its value is just twice silver's surface energy. The other structures are unchecked, as are films of Sb, Bi and compounds.", "properties": {"work of adhesion": {"bar": "missed, with an error in a change of 1.30 J/m² where at most 0.45 was allowed, on 4 independent changes where 8 were needed", "least_change_taken_as_resolved": "1.5 J/m²"}}}, "warnings": ["This face's ending names its highest atoms, or an ionic crystal's highest cation, which needn't make up its whole outer plane."], "work_of_adhesion_J_per_m2": 4.33, "work_to_part_J_per_m2": 4.63, "work_to_part_before_sides_relax_J_per_m2": 5.54, "work_to_part_by_PET_MAD_J_per_m2": 4.39, "given_back_as_sides_relax_J_per_m2": {"film": 0.25, "ceramic": 0.66}, "contact_angle_degrees": 0, "metal_surface_energy_J_per_m2": 2.17, "ceramic_surface_energy_mean_of_both_faces_J_per_m2": 2.89, "first_layer_above_highest_ceramic_atom_angstrom": 1.25, "first_layer_to_nearest_ceramic_atom": {"Hf–Ti": {"least_angstrom": 2.8, "mean_angstrom": 3.0, "film_atoms": 13, "film_atoms_near_the_least": 10, "near_means_within_angstrom": 0.35}, "Hf–Al": {"least_angstrom": 2.85, "mean_angstrom": 3.32, "film_atoms": 13, "film_atoms_near_the_least": 6, "near_means_within_angstrom": 0.35}, "Hf–C": {"least_angstrom": 2.14, "mean_angstrom": 2.4, "film_atoms": 13, "film_atoms_near_the_least": 12, "near_means_within_angstrom": 0.35}}, "in_the_top_angstrom_of_a_cell_of_the_bare_face": "1 C and 3 Ti", "area_angstrom2": 119.9, "film_principal_strains": [0.0244, 0.0244], "angle_as_laid_between_film_shortest_in_plane_bond_and_face_shortest_repeat_degrees": 13.9, "k_mesh": [3, 3, 1], "crystals": ["Ti₃AlC is indexed in Pm-3m, with a = 4.160 Å, as DFT relaxed it. It started from the Materials Project's entry mp-3271, which PET-MAD relaxed first."], "structure_relaxed_by_PET_MAD": {"cell_angstrom": [[5.884, 10.191, 0.0], [-11.767, 0.0, 0.0], [0.0, 0.0, 28.488]], "elements": ["Ti", "Ti", "Ti", "Ti", "Ti", "Ti", "Ti", "Ti", "Ti", "Ti", "Ti", "Ti", "Al", "Al", "Al", "Al", "C", "C", "C", "C", "Ti", "Ti", "Ti", "Ti", "Ti", "Ti", "Ti", "Ti", "Ti", "Ti", "Ti", "Ti", "Al", "Al", "Al", "Al", "C", "C", "C", "C", "Ti", "Ti", "Ti", "Ti", "Ti", "Ti", "Ti", "Ti", "Ti", "Ti", "Ti", "Ti", "Al", "Al", "Al", "Al", "C", "C", "C", "C", "Ti", "Ti", "Ti", "Ti", "Ti", "Ti", "Ti", "Ti", "Ti", "Ti", "Ti", "Ti", "Al", "Al", "Al", "Al", "C", "C", "C", "C", "Hf", "Hf", "Hf", "Hf", "Hf", "Hf", "Hf", "Hf", "Hf", "Hf", "Hf", "Hf", "Hf", "Hf", "Hf", "Hf", "Hf", "Hf", "Hf", "Hf", "Hf", "Hf", "Hf", "Hf", "Hf", "Hf", "Hf", "Hf", "Hf", "Hf", "Hf", "Hf", "Hf", "Hf", "Hf", "Hf", "Hf", "Hf", "Hf", "Hf", "Hf", "Hf", "Hf", "Hf", "Hf", "Hf", "Hf", "Hf", "Hf", "Hf", "Hf", "Hf"], "positions_angstrom": [[1.485, 4.254, 5.651], [4.427, 9.35, 5.651], [-4.399, 4.254, 5.651], [-1.457, 9.35, 5.651], [-0.001, 1.68, 5.652], [2.94, 6.775, 5.652], [-5.885, 1.68, 5.652], [-2.943, 6.775, 5.652], [-1.488, 4.254, 5.651], [1.454, 9.35, 5.651], [-7.371, 4.254, 5.651], [-4.43, 9.35, 5.651], [-2.943, 1.698, 5.5], [-0.001, 6.793, 5.5], [-8.826, 1.698, 5.5], [-5.885, 6.793, 5.5], [-0.001, 3.397, 6.771], [2.941, 8.492, 6.771], [-5.884, 3.397, 6.771], [-2.942, 8.492, 6.771], [-1.468, 2.549, 7.993], [1.474, 7.644, 7.993], [-7.352, 2.549, 7.993], [-4.41, 7.644, 7.993], [2.942, 10.188, 7.992], [0.0, 5.093, 7.992], [-2.941, 10.188, 7.992], [-5.883, 5.093, 7.992], [-4.415, 2.549, 7.992], [-1.473, 7.644, 7.992], [1.469, 2.549, 7.992], [4.411, 7.644, 7.992], [-0.0, 10.19, 7.977], [-2.942, 5.095, 7.977], [-5.884, 10.19, 7.977], [-8.826, 5.095, 7.977], [-2.942, 1.698, 9.193], [-0.0, 6.794, 9.193], [-8.826, 1.698, 9.193], [-5.884, 6.794, 9.193], [-4.44, 0.813, 10.314], [-1.458, 5.914, 10.444], [-10.313, 0.875, 10.396], [-7.332, 5.957, 10.408], [-2.966, 3.398, 10.444], [0.008, 8.46, 10.413], [-8.788, 3.393, 10.398], [-5.894, 8.528, 10.316], [-1.5, 0.854, 10.406], [1.51, 5.933, 10.313], [-7.373, 0.816, 10.396], [-4.395, 5.966, 10.44], [-0.023, 3.397, 10.397], [2.943, 8.492, 10.341], [-5.871, 3.418, 10.397], [-2.929, 8.474, 10.397], [-5.894, -0.049, 11.591], [-2.942, 5.095, 11.699], [-0.039, 0.031, 11.59], [2.986, 5.109, 11.589], [1.402, 4.365, 12.624], [4.47, 9.103, 12.683], [-4.414, 4.254, 12.965], [-1.524, 9.425, 12.903], [0.1, 1.699, 12.9], [2.707, 6.861, 12.676], [-5.739, 1.696, 12.624], [-2.929, 6.788, 12.965], [-1.482, 4.236, 12.964], [1.648, 9.51, 12.68], [-7.405, 4.158, 12.901], [-4.486, 9.217, 12.623], [-2.763, 1.684, 12.793], [-0.075, 6.956, 12.799], [-8.824, 1.699, 12.854], [-5.986, 6.646, 12.792], [0.265, 3.616, 14.106], [2.938, 8.49, 14.08], [-5.826, 3.053, 14.105], [-3.274, 8.61, 14.105], [-4.138, 10.473, 15.262], [-1.122, 11.568, 15.263], [-3.571, 13.631, 15.262], [4.223, 9.856, 15.38], [1.822, 12.309, 15.304], [-0.2, 14.741, 15.596], [9.368, 16.888, 15.375], [4.984, 12.835, 15.598], [2.939, 15.283, 15.598], [0.917, 17.743, 15.305], [6.076, 15.805, 15.309], [-1.844, 8.085, 15.596], [1.113, 8.919, 15.376], [-2.465, 10.088, 17.906], [0.624, 10.812, 17.867], [-1.62, 13.203, 17.906], [-5.655, 9.339, 17.867], [3.727, 11.59, 17.95], [1.582, 13.937, 17.985], [-0.653, 16.455, 17.95], [7.03, 12.377, 17.908], [4.788, 14.783, 17.985], [2.454, 17.137, 17.983], [7.974, 15.514, 17.868], [5.752, 17.811, 17.95], [2.939, 8.491, 17.957], [-4.298, 10.582, 20.474], [-1.13, 11.366, 20.474], [-3.393, 13.718, 20.474], [4.301, 9.798, 20.474], [2.038, 12.15, 20.474], [-0.225, 14.502, 20.474], [9.28, 16.854, 20.474], [5.206, 12.934, 20.474], [2.943, 15.286, 20.474], [0.68, 17.638, 20.474], [6.112, 16.07, 20.474], [-2.035, 8.231, 20.474], [1.133, 9.014, 20.474], [-2.488, 10.06, 22.988], [0.68, 10.844, 22.988], [-1.583, 13.195, 22.988], [-5.656, 9.276, 22.988], [3.848, 11.628, 22.988], [1.586, 13.979, 22.988], [-0.677, 16.331, 22.988], [7.017, 12.412, 22.988], [4.754, 14.763, 22.988], [2.491, 17.115, 22.988], [7.922, 15.547, 22.988], [5.659, 17.899, 22.988], [2.943, 8.492, 22.988]]}, "structure_relaxed_by_DFT": {"cell_angstrom": [[5.884, 10.191, 0.0], [-11.767, 0.0, 0.0], [0.0, 0.0, 28.488]], "elements": ["Ti", "Ti", "Ti", "Ti", "Ti", "Ti", "Ti", "Ti", "Ti", "Ti", "Ti", "Ti", "Al", "Al", "Al", "Al", "C", "C", "C", "C", "Ti", "Ti", "Ti", "Ti", "Ti", "Ti", "Ti", "Ti", "Ti", "Ti", "Ti", "Ti", "Al", "Al", "Al", "Al", "C", "C", "C", "C", "Ti", "Ti", "Ti", "Ti", "Ti", "Ti", "Ti", "Ti", "Ti", "Ti", "Ti", "Ti", "Al", "Al", "Al", "Al", "C", "C", "C", "C", "Ti", "Ti", "Ti", "Ti", "Ti", "Ti", "Ti", "Ti", "Ti", "Ti", "Ti", "Ti", "Al", "Al", "Al", "Al", "C", "C", "C", "C", "Hf", "Hf", "Hf", "Hf", "Hf", "Hf", "Hf", "Hf", "Hf", "Hf", "Hf", "Hf", "Hf", "Hf", "Hf", "Hf", "Hf", "Hf", "Hf", "Hf", "Hf", "Hf", "Hf", "Hf", "Hf", "Hf", "Hf", "Hf", "Hf", "Hf", "Hf", "Hf", "Hf", "Hf", "Hf", "Hf", "Hf", "Hf", "Hf", "Hf", "Hf", "Hf", "Hf", "Hf", "Hf", "Hf", "Hf", "Hf", "Hf", "Hf", "Hf", "Hf"], "positions_angstrom": [[1.485, 4.254, 5.651], [4.427, 9.35, 5.651], [-4.399, 4.254, 5.651], [-1.457, 9.35, 5.651], [-0.001, 1.68, 5.652], [2.94, 6.775, 5.652], [-5.885, 1.68, 5.652], [-2.943, 6.775, 5.652], [-1.488, 4.254, 5.651], [1.454, 9.35, 5.651], [-7.371, 4.254, 5.651], [-4.43, 9.35, 5.651], [-2.943, 1.698, 5.5], [-0.001, 6.793, 5.5], [-8.826, 1.698, 5.5], [-5.885, 6.793, 5.5], [-0.001, 3.397, 6.771], [2.941, 8.492, 6.771], [-5.884, 3.397, 6.771], [-2.942, 8.492, 6.771], [-1.468, 2.549, 7.993], [1.474, 7.644, 7.993], [-7.352, 2.549, 7.993], [-4.41, 7.644, 7.993], [2.942, 10.188, 7.992], [0.0, 5.093, 7.992], [-2.941, 10.188, 7.992], [-5.883, 5.093, 7.992], [-4.415, 2.549, 7.992], [-1.473, 7.644, 7.992], [1.469, 2.549, 7.992], [4.411, 7.644, 7.992], [0.0, 10.19, 7.977], [-2.942, 5.095, 7.977], [-5.884, 10.19, 7.977], [-8.826, 5.095, 7.977], [-2.942, 1.698, 9.193], [0.0, 6.794, 9.193], [-8.826, 1.698, 9.193], [-5.884, 6.794, 9.193], [-4.457, 0.819, 10.31], [-1.439, 5.895, 10.461], [-10.314, 0.88, 10.404], [-7.334, 5.985, 10.414], [-3.0, 3.395, 10.461], [0.026, 8.455, 10.415], [-8.788, 3.397, 10.404], [-5.886, 8.547, 10.31], [-1.515, 0.846, 10.415], [1.52, 5.92, 10.31], [-7.372, 0.818, 10.403], [-4.385, 5.997, 10.461], [-0.017, 3.395, 10.398], [2.943, 8.492, 10.352], [-5.875, 3.413, 10.398], [-2.931, 8.477, 10.398], [-5.905, -0.075, 11.608], [-2.941, 5.095, 11.714], [-0.054, 0.058, 11.609], [3.019, 5.116, 11.61], [1.389, 4.396, 12.623], [4.468, 9.045, 12.69], [-4.441, 4.261, 12.969], [-1.538, 9.436, 12.917], [0.116, 1.71, 12.919], [2.655, 6.897, 12.69], [-5.71, 1.694, 12.623], [-2.914, 6.812, 12.969], [-1.468, 4.214, 12.969], [1.703, 9.537, 12.688], [-7.401, 4.139, 12.917], [-4.501, 9.195, 12.623], [-2.784, 1.696, 12.78], [-0.077, 6.93, 12.78], [-8.825, 1.699, 12.806], [-5.964, 6.659, 12.78], [0.292, 3.608, 14.103], [2.943, 8.493, 14.143], [-5.846, 3.039, 14.102], [-3.269, 8.641, 14.102], [-4.125, 10.478, 15.256], [-1.128, 11.571, 15.255], [-3.572, 13.618, 15.256], [4.289, 9.869, 15.362], [1.828, 12.296, 15.298], [-0.181, 14.748, 15.593], [9.348, 16.83, 15.361], [4.97, 12.851, 15.593], [2.943, 15.287, 15.582], [0.91, 17.746, 15.297], [6.092, 15.818, 15.297], [-1.845, 8.068, 15.592], [1.077, 8.969, 15.36], [-2.463, 10.096, 17.842], [0.62, 10.814, 17.812], [-1.627, 13.2, 17.842], [-5.652, 9.342, 17.814], [3.7, 11.563, 17.866], [1.595, 13.93, 17.918], [-0.662, 16.493, 17.864], [7.034, 12.371, 17.842], [4.79, 14.798, 17.918], [2.441, 17.13, 17.918], [7.977, 15.51, 17.813], [5.789, 17.804, 17.864], [2.941, 8.492, 17.953], [-4.299, 10.583, 20.387], [-1.131, 11.367, 20.387], [-3.394, 13.719, 20.387], [4.3, 9.799, 20.387], [2.037, 12.151, 20.387], [-0.226, 14.503, 20.387], [9.279, 16.854, 20.387], [5.205, 12.935, 20.387], [2.942, 15.287, 20.387], [0.68, 17.638, 20.387], [6.111, 16.07, 20.387], [-2.036, 8.231, 20.387], [1.132, 9.015, 20.387], [-2.489, 10.061, 22.9], [0.68, 10.844, 22.9], [-1.584, 13.196, 22.9], [-5.657, 9.277, 22.9], [3.848, 11.628, 22.9], [1.585, 13.98, 22.9], [-0.678, 16.332, 22.9], [7.016, 12.412, 22.9], [4.753, 14.764, 22.9], [2.49, 17.116, 22.9], [7.921, 15.548, 22.9], [5.658, 17.9, 22.9], [2.942, 8.493, 22.9]]}, "work_of_adhesion_is_capped": "The calculated work to part is larger than the metal's own work of cohesion, so the work of adhesion is the latter. The work to part is the interface's, and a margin of under about 0.1 J/m² doesn't settle which would break first.", "notes_on_the_results": {"warnings": ["The ceramic's top, from which the height is taken, is at its highest C, and 0.33 Å above the bare face's. Of the atoms in its outer 1 Å, 4 of 4 C have risen by 0.29 to 0.34 Å, 3 of 12 Ti have risen by 0.10 to 0.11 Å and 6 of 12 Ti have sunk by 0.17 to 0.24 Å. The rest have kept their heights within 0.1 Å."]}, "run_times": ["search of a film's placings with PET-MAD (132 atoms): 160 s on 16 vCPUs (AMD EPYC).", "r²SCAN+rVV10 relaxation of a slab, 5 runs (52 to 132 atoms): 70 to 1,154 s each on 16 vCPUs (AMD EPYC, Intel Xeon)."]}